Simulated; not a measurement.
{"formula": "LaScGe", "space_group": "I4/mmm", "property": "a calculation that gave no result", "of": {"calculation": "magnetocrystalline anisotropy", "settings": {"functional": "r2SCAN", "self-consistent": false}}, "method": {"name": "magnetocrystalline anisotropy, for the crystal as relaxed in r²SCAN", "program": "dft"}, "notes": ["The remaining notes are on the crystal's structure and ground state.", "r²SCAN can give a metal moments that are too large, or that the real one lacks, and can choose the wrong order."], "structure": {"cell": {"a": 4.371, "c": 16.371}, "sites": [["La", "4e", 0, 0, 0.1771], ["Sc", "4c", 0, 0.5, 0], ["Ge", "4e", 0, 0, 0.3819]], "relaxed_in": "r²SCAN", "starting_structure": "a calculated one from the Materials Project"}, "ground_state": {"method": "r²SCAN", "program": "dft", "energy_above_hull_meV_per_atom": 0, "magnetic_order": "ferromagnetic"}, "notes_on_the_results": {"notes": ["The anisotropy is not settled, since the spins' response to spin–orbit coupling could not be solved."]}, "run_times": {"this_calculation": ["r²SCAN single point with force-theorem magnetic anisotropy, stopped by an error (6 atoms, 243 k-points, spin-polarised): 21 s on 16 vCPUs (AMD EPYC)."]}}